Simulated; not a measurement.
{"formula": "KAg2NpBr8", "space_group": "P-1", "property": "relaxed structure and formation energy", "method": {"name": "r²SCAN+rVV10", "program": "dft", "known_error": "On compounds of Pa to Cm in our tests, with or without rVV10, it missed over 50 measured formation enthalpies by 0.07 to 0.08 eV per atom and 147 volumes by 2.2% on average."}, "notes": ["A learned potential took the relaxation's first steps, and DFT finished it. No distortion of lower symmetry was looked for, except any that an order of spins or orbitals brings, so the crystal may be unstable against one.", "The values with spin–orbit coupling rest on a further run, with no atom moved and the spins started along c. All the others leave it out. With Pa to Cm we haven't tested the coupling's effect on the formation energy against measurement, and it can differ much between functionals and between programs.", "The hull is built from a list of measured and predicted phases of these elements, in the same method. Most of those were relaxed by a learned potential and then loosely by DFT, which in a few left the potential's cell as it was.", "In our tests the cohesive energies of 22 transition metals missed by 0.4 eV per atom on average, and a compound carries its elements' errors in proportion.", "In our tests the cohesive energies of Th to Cm missed by up to 1 eV per atom.", "A label such as Br1 counts that element's sites, in the structure's order.", "The formation energy is relative to bcc K, fcc Ag, α-Np and solid Br₂.", "Our list of phases has no other structure of this formula, so none was compared.", "A partly filled 5f shell has several states in r²SCAN, and a calculation can end in one that is up to 0.1 eV per atom above the lowest, with another gap and another ranking of the magnetic orders.", "The moments on neptunium are the spins alone, without the orbital moment, which opposes the spin and is usually as large or larger. The real moments on neptunium, and their order, may be quite different, or they may vanish.", "Neptunium has no stable isotope, so this crystal is radioactive.", "Its gap is called direct or indirect in the zone of the magnetic cell, which is twice as large as the crystal's primitive cell and folds its bands. r²SCAN puts the filled 5f levels of neptunium too high and the empty ones too low, so the real gap may be much wider than r²SCAN's, as it was by 1.5 to 2 eV in our tests of three dioxides.", "r²SCAN+rVV10 can choose the wrong magnetic order, or give one to a crystal that really has none."], "caution": "Some of these results are doubtful; see the notes after them.", "structure": {"cell": {"a": 6.631, "b": 6.732, "c": 10.181, "alpha": 120.84, "beta": 90.82, "gamma": 99.42}, "sites": [["K", "1a", 0, 0, 0], ["Ag", "2i", 0.4391, 0.2736, 0.7954], ["Np", "1b", 0, 0, 0.5], ["Br", "2i", 0.0884, 0.6466, 0.2195], ["Br", "2i", 0.1605, 0.8205, 0.6601], ["Br", "2i", 0.3807, 0.2702, 0.5366], ["Br", "2i", 0.5093, 0.254, 0.0391]], "relaxed_in": "r²SCAN+rVV10", "before_relaxation": {"source": "a calculated one from the Alexandria database", "space_group": "P-1", "cell": {"a": 6.802, "b": 7.469, "c": 9.675, "alpha": 111.43, "beta": 91.4, "gamma": 100.31}, "sites": [["K", "1a", 0, 0, 0], ["Ag", "2i", 0.4943, 0.3417, 0.8189], ["Np", "1b", 0, 0, 0.5], ["Br", "2i", 0.1032, 0.7512, 0.236], ["Br", "2i", 0.1479, 0.8041, 0.6485], ["Br", "2i", 0.3623, 0.2496, 0.5374], ["Br", "2i", 0.4671, 0.2608, 0.0601]]}}, "values": {"formation_energy_eV_per_atom": -1.14, "energy_above_hull_meV_per_atom": 42, "cohesive_energy_eV_per_atom": 3.14, "band_gap_eV": 0.1, "gap_is_direct": false, "least_direct_gap_eV": 0.15, "density_g_per_cm3": 4.91, "volume_Å3_per_atom": 31.86, "magnetic_order": "antiferromagnetic", "kind_of_order_is_decided_in_this_method": true, "net_moment_μB_per_formula_unit": 0.0, "formation_energy_with_spin_orbit_eV_per_atom": -1.136, "band_gap_with_spin_orbit_eV": 0.11, "dimensions_of_bonding": 3, "is_polar": false, "nearest_neighbours_Å": {"Ag–Br": 2.59, "Np–Br": 2.76, "K–Br": 3.29}, "neighbours": {"K": "10 Br at 3.29 to 4.11 Å", "Ag": "5 Br at 2.59 to 3.11 Å [1 more Br at 3.64 Å]", "Np": "6 Br (4 at 2.76 and 2 at 2.77 Å) [NpBr₆ octahedron]", "Br1": "1 Np at 2.77 Å, 1 Ag at 3.11 Å and 2 K at 3.67 and 4.11 Å", "Br2": "1 Np at 2.76 Å, 1 Ag at 2.90 Å and 1 K at 3.29 Å", "Br3": "1 Ag at 2.64 Å and 1 Np at 2.76 Å", "Br4": "2 Ag at 2.59 and 2.68 Å (88° apart), 1 Br at 3.07 Å and 2 K at 3.44 and 3.85 Å"}, "shortest_distances_of_other_pairs_Å": {"Ag–Np": 3.64, "Ag–Ag": 3.66}, "lowest_mixture_of_other_formulas": [{"formula": "Ag2NpBr6", "space_group": "R-3", "share_of_atoms": 0.375, "formation_energy_eV_per_atom": -1.099, "structure_is_from": "Alexandria"}, {"formula": "K2NpBr6", "space_group": "P2_1/c", "share_of_atoms": 0.375, "formation_energy_eV_per_atom": -1.847, "structure_is_from": "Alexandria"}, {"formula": "Ag3Br4", "space_group": "C2/m", "share_of_atoms": 0.194, "formation_energy_eV_per_atom": -0.397, "structure_is_by_analogy": true}, {"formula": "Br2", "share_of_atoms": 0.056}], "energy_above_that_mixture_meV_per_atom": 42}, "notes_on_the_results": {"notes": ["The crystal's relaxation moved far from the starting structure.", "Through its 5 Br, Ag shares edges with 1 Ag and 1 Np, and a corner with 1 Np. Through its 6 Br, Np shares edges with 2 Ag, and corners with 2 Ag. That count leaves out K.", "Spin–orbit coupling changes the gap by at most a third, and on average narrows the direct gaps by under a third of the least one, so the bands are taken not to be inverted by it."]}, "run_times": {"relaxation_and_ground_state": ["The learned potential PET-OMat, first guess at the structure, which DFT may not use (12 atoms): 13 s on 4 vCPUs (AMD EPYC).", "r²SCAN+rVV10 single point, 25 runs: from 28 s (12 atoms, 60 k-points, light settings) to 5.9 min (24 atoms, 128 k-points, spin-polarised) on 16 vCPUs (Intel Xeon), summing to 32 min.", "r²SCAN+rVV10 relaxation, 2 runs (12 atoms, spin-polarised): 8.3 min (120 k-points, 13 steps) and 29 min (100 k-points, 22 steps) on 16 vCPUs (Intel Xeon).", "r²SCAN+rVV10 single point with band energies, 3 runs (24 atoms, spin-polarised): from 2.3 min (16 k-points, bands at 13 k-points) to 9.0 min (128 k-points, bands at 109 k-points) on 16 vCPUs (Intel Xeon), summing to 16 min.", "r²SCAN+rVV10+SOC single point with band energies, 2 runs (24 atoms, 16 k-points): 14 min (bands at 13 k-points) and 1.8 h (with a search for the band edges over many further k-points) on 16 vCPUs (Intel Xeon).", "Together these used 55 vCPU-hours."]}}